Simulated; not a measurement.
{"formula": "Y2Ni2Pd", "space_group": "Immm", "property": "plasma frequency and Fermi velocity", "method": {"name": "r²SCAN", "program": "The DFT code and BoltzTraP2 26.3.1", "known_error": "In our tests on 28 metals, its plasma frequencies missed the measured ones by 13% in the median and were mostly too high, most of all in the magnets Fe and FeSn, at 1.7 and 2.6 times the measured."}, "notes": ["BoltzTraP2 interpolated the bands from 911 irreducible k-points. The sums over the Fermi surface are at 300 K, without spin–orbit coupling. The plasma frequency is Drude's, unscreened. All electrons are taken to have one mean free path λ, which isn't calculated. Correlations that make electrons heavier are left out."], "structure": {"cell": {"a": 4.083, "b": 5.741, "c": 7.835}, "sites": [["Y", "4i", 0, 0, 0.2839], ["Ni", "4g", 0, 0.2981, 0], ["Pd", "2b", 0, 0.5, 0.5]], "relaxed_in": "r²SCAN", "starting_structure": "a calculated one from the Alexandria database"}, "values": {"plasma_frequency_eV": 3.92, "rms_fermi_velocity_1e5_m_per_s": 3.62, "resistivity_times_mean_free_path_1e-16_ohm_m2": 12.8, "lowest_plasma_frequency_eV": 3.42, "highest_plasma_frequency_eV": 4.27, "resistivity_times_mean_free_path_along_best_axis_1e-16_ohm_m2": 10.7, "resistivity_times_mean_free_path_along_worst_axis_1e-16_ohm_m2": 16.9}, "ground_state": {"method": "r²SCAN", "program": "dft", "energy_above_hull_meV_per_atom": 68, "magnetic_order": "none"}, "notes_on_the_results": {"notes": ["The plasma frequency is 4.27 eV along a, 4.03 along c and 3.42 along b, with a root mean square of 3.92. On their own k-mesh, these sums have 0.83 states per eV and atom at the Fermi level.", "The resistivity times λ is 10.7 × 10⁻¹⁶ Ω m² along a, 12.2 along c and 16.9 along b, with a harmonic mean of 12.8."]}, "run_times": {"this_property": ["r²SCAN single point with band energies, 4 runs (5 atoms, 576 k-points): from 16 s (bands at 136 k-points) to 26 s (bands at 320 k-points) on 4 vCPUs (AMD EPYC), summing to 84 s.", "r²SCAN single point with band energies (5 atoms, 576 k-points, bands at 911 k-points): 10 s on 16 vCPUs (AMD EPYC).", "BoltzTraP2, band interpolation and Boltzmann transport, 3 runs (5 atoms, 5 bands): from 5 s (136 irreducible k-points) to 10 s (911 irreducible k-points) on 4 vCPUs (Intel Xeon), summing to 22 s.", "Together these used 9.7 vCPU-minutes."]}}